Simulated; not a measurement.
{"formula": "BaLa2In2O7", "space_group": "P4_2/mnm", "property": "surface energy and band edges", "of": {"face": "(0 0 1)", "terminations": ["Ba2O2, with O at 1.90 Å beneath it as cut", "O, with 2 In at 0.20 Å beneath it as cut"]}, "method": {"name": "r²SCAN on a slab, with HSE06 for the band edges that are marked so", "program": "dft", "known_error": "In our tests on ten faces, ionisation energies were on average 0.4 eV off in HSE06 and 0.8 in r²SCAN, and up to 1.1 and 1.7 too low (MgO), and seven faces' affinities 0.3 and 0.4 eV off on average, and up to 0.9 and 1.2; the surface energy is untested."}, "notes": ["The band edges are the crystal's own, and leave out the face's states in the gap, which either side may hold.", "The cut breaks 17.0 Ba–O (2.78 to 3.16 Å) and 5.7 In–O (2.13 Å) bonds per nm², for the two new faces together.", "The slab's two sides differ, so its energy and stress are their means, and any pair of numbers is in the order of the terminations.", "The slab is bare and stoichiometric. A learned potential (PET-OMat) chose its cut and starting positions, from which r²SCAN relaxed it, with its middle held. A reconstruction may have been missed.", "The remaining notes are on the crystal's structure and ground state.", "The gap in r²SCAN is typically 20 to 30% too narrow, by our tests."], "structure": {"cell": {"a": 5.942, "c": 20.798}, "sites": [["Ba", "4f", 0.2421, 0.2421, 0], ["La", "8j", 0.2257, 0.2257, 0.1846], ["In", "8j", 0.2424, 0.2424, 0.3989], ["O", "4e", 0, 0, 0.0914], ["O", "4e", 0, 0, 0.3679], ["O", "4g", 0.2969, 0.7031, 0], ["O", "8h", 0, 0.5, 0.1131], ["O", "8j", 0.3136, 0.3136, 0.29]], "relaxed_in": "r²SCAN", "starting_structure": "a measured one from the Crystallography Open Database", "slab": {"atoms": 96, "thickness_A": 41.6, "surface_cell": {"a": 5.94, "b": 5.94, "gamma": 90.0}}}, "values": {"mean_surface_energy_J_per_m2": 0.97, "ionisation_energy_eV": [3.82, 5.26], "electron_affinity_eV": [0.55, 1.99], "ionisation_energy_hse06_eV": [4.4, 5.76], "electron_affinity_hse06_eV": [0.32, 1.68], "empty_surface_states_below_conduction_bottom_eV": 1.11, "mean_tensile_surface_stress_averaged_over_directions_N_per_m": 1.0, "outer_atoms_move_out_from_slab_middle_A": [{"Ba": -0.1, "O": 0.02}, {"O": -0.15}]}, "ground_state": {"method": "r²SCAN", "program": "dft", "energy_above_hull_meV_per_atom": 0, "magnetic_order": "none"}, "run_times": {"this_property": ["The learned potential PET-OMat, first guess at the structure, which DFT may not use (48 atoms): 10 s on 4 vCPUs (Intel Xeon).", "The learned potential PET-OMat, screening and relaxations of candidate slabs, 4 runs: from 3.2 min (at most 128 atoms, 1 face) to 11 min (at most 200 atoms, 9 faces) on 16 vCPUs, summing to 23 min.", "r²SCAN single point, 13 runs: from 35 s (96 atoms, 3 k-points, cell with vacuum) to 8.0 min (144 atoms, 30 k-points, cell with vacuum) on 16 vCPUs (AMD EPYC), summing to 28 min.", "r²SCAN single point, 6 runs: from 33 s (48 atoms, 20 k-points) to 2.3 min (96 atoms, 4 k-points, cell with vacuum) on 4 vCPUs, summing to 5.9 min.", "r²SCAN relaxation in a fixed cell (48 atoms, 9 k-points, cell with vacuum, 5 steps): 2.6 min on 4 vCPUs (AMD EPYC 7R32).", "r²SCAN relaxation in a fixed cell, 5 runs (cell with vacuum): from 55 s (96 atoms, 3 k-points, 7 steps) to 2.1 min (144 atoms, 3 k-points, 7 steps) on 16 vCPUs (AMD EPYC), summing to 7.2 min.", "r²SCAN single point with band energies, 3 runs (cell with vacuum): from 2.2 min (96 atoms, 16 k-points, bands at 24 k-points) to 4.5 min (144 atoms, 4 k-points, bands at 14 k-points) on 16 vCPUs (AMD EPYC), summing to 11 min.", "r²SCAN single point with band energies (48 atoms, 16 k-points, bands at 1 k-point): 19 s on 4 vCPUs (Intel Xeon).", "HSE06 single point with band energies (48 atoms, 16 k-points, bands at 1 k-point): 33 s on 32 vCPUs (AMD EPYC).", "HSE06 single point, 3 runs (cell with vacuum): from 79 s (48 atoms, 9 k-points) to 5.0 min (96 atoms, 3 k-points) on 16 vCPUs (AMD EPYC), summing to 11 min.", "Together these used 22 vCPU-hours.", "These runs were for 5 cuts of its faces together."]}}